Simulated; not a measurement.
{"formula": "Ba2YHO3", "space_group": "P4/nmm", "property": "point defect", "of": {"defect": "H vacancy"}, "method": {"name": "r²SCAN supercell at one k-point, searched from several starting structures in PBEsol, corrected for its size, and set against HSE06's band edges", "program": "VASP 6.6.1, with our DFT code for the band edges and the permittivity, and pydefect 0.10.1 for the correction", "known_error": "Seven anion vacancies' levels were 0.6 eV from measured ones on average; formation energies were 0.5 eV off for Schottky and Frenkel pairs, nearly all in halides, and a like calculation of neutral oxygen vacancies was 0.8 eV off."}, "notes": ["The remaining notes are on the crystal's structure and ground state.", "The gap in r²SCAN is typically 20 to 30% too narrow, by our tests."], "caution": "Some of these results are doubtful; see the notes after them.", "values": {"host_band_gap_eV": 4.59, "stable_charges": [1, 0, -1], "transition_levels": [{"charges": "+1/0", "above_valence_band_eV": 3.21, "below_conduction_band_eV": 1.38}, {"charges": "0/-1", "above_valence_band_eV": 3.98, "below_conduction_band_eV": 0.61}], "formation_energy_with_fermi_level_at_valence_band_top_eV": {"+1": -3.07, "0": 0.13, "-1": 4.11}, "formation_energy_with_fermi_level_in_mid_gap_eV": -0.78, "growth_for_these_energies": {"favours_the_defect": "most", "chemical_potentials_from_elements_at_0_K_eV": {"H": -1.03}, "in_equilibrium_with": ["solid BaO from the Materials Project", "solid Ba₂O from our own calculations", "solid BaY₂O₄ from the Materials Project"]}, "opposite_growth": {"chemical_potentials_from_elements_at_0_K_eV": {"H": -0.71}, "in_equilibrium_with": ["H₂ gas at 1000 K and 1 bar"], "adds_to_formation_energy_eV": 0.32}, "unpaired_electrons": {"+1": 0, "0": 1, "-1": 0}, "capture_of_a_carrier": {"charge_before": 0, "captures": "hole", "zero_phonon_line_eV": 3.2, "relaxation_energy_eV": 0.98, "mean_phonon_energy_meV": 46, "huang_rhys_factor": null, "classical_barrier_to_nonradiative_capture_eV": 1.25, "emission_peak_if_radiative_eV": 2.22, "emission_width_at_300_K_eV": 0.59}}, "structure": {"origin_choice": 2, "cell": {"a": 4.371, "c": 13.874}, "sites": [["Ba", "2c", 0.25, 0.25, 0.1004], ["Ba", "2c", 0.25, 0.25, 0.375], ["Y", "2c", 0.25, 0.25, 0.7638], ["O", "2c", 0.25, 0.25, 0.9204], ["O", "4f", 0.75, 0.25, 0.2599], ["H", "2c", 0.25, 0.25, 0.5781]], "relaxed_in": "r²SCAN", "starting_structure": "a guess, made by putting other elements into another crystal's structure, and relaxing or resizing it with learned potentials"}, "ground_state": {"method": "r²SCAN", "program": "our DFT code", "energy_above_hull_meV_per_atom": 0, "magnetic_order": "none"}, "notes_on_the_results": {"notes": ["Charges from +1 to −1 were calculated, in a supercell of 70 atoms whose images lie 9.8 Å apart. There, at one mean-value k-point, away from Γ, VASP relaxed six defect structures with PBEsol, and then, with r²SCAN, the best at each charge that the defect held. A relaxation stops, often at its first step in the second functional, once it is predicted to gain under 4 meV more in the first or 8 meV in the second, and that gain is counted. One that runs out of steps may have up to 50 meV left. The size correction (after Kumagai and Oba) uses a static permittivity taken as 13 to over 200 by axis. In our DFT code's perturbation theory with r²SCAN a polar vibration is too near zero in frequency to fix the permittivity, and that vibration is taken as real and very soft.", "Aligned by the mean electrostatic potential, HSE06's valence-band top lies 0.57 eV below r²SCAN's, and its conduction-band bottom 0.32 eV above r²SCAN's, whose gap is 3.70 eV with the supercell's settings. Unless it is said below, a deep level stays put while those edges move, so its depth changes by that edge's shift.", "At a charge of +1, its nearest Y (at first 2.58 Å away) moves by under 0.05 Å on average, its nearest Ba (at first 2.82 Å away) moves about 0.1 Å outwards, and its 4 nearest O (at first 3.13 Å away) move about 0.2 Å inwards. At a charge of 0, with one unpaired electron and 76% of the atoms' spin on five Ba and one Y, its nearest Y (at first 2.58 Å away) moves by under 0.05 Å on average, its nearest Ba (at first 2.82 Å away) moves by under 0.05 Å on average, and its 4 nearest O (at first 3.13 Å away) move by under 0.05 Å on average. At a charge of −1, its nearest Y (at first 2.58 Å away) moves about 0.05 Å inwards, its nearest Ba (at first 2.82 Å away) moves by under 0.05 Å on average, and its 4 nearest O (at first 3.13 Å away) move about 0.05 Å outwards.", "At a charge of 0 the defect can capture a hole from the valence-band top, which frees 3.20 eV. The atoms then move, by 7.2 amu^½ Å in mass-weighted distance, and give 0.98 eV to phonons, so the emission peaks at 2.22 eV. Of that relaxation, 0.46 eV is the correction for the cell's size, mostly for the ions' polarisation beyond it. The motion and its forces are only those within the cell. By the forces that set off that motion, the phonons' mean energy is 46 meV, and so the Huang–Rhys factor is 21. That makes the band 0.50 eV wide at half its height in the cold, and 0.59 eV at 300 K. The two states' parabolas cross 1.3 eV up, which is the classical barrier to capture without light. Any error in HSE06's gap passes into these energies. Stiff modes rule the phonons' mean energy, and far softer ones the atoms' motion, so that Huang–Rhys factor can't be trusted. In our tests in GaN, this method's emission peaks were 0.15 to 0.9 eV too low.", "H₂ and O₂ are taken as no richer than at 1000 K and 1 bar, and all else is at 0 K. With the Fermi level less than 3.07 eV above the valence-band top, or less than 0.48 eV below the conduction-band bottom, its energy is below zero, so it would form until it had pushed the Fermi level back.", "HSE06 often makes so wide a gap too narrow, by a few tenths of an eV or, in the widest, by over 2 eV, so levels may lie further from one edge or both than is given, and one just inside the true gap may be missed. The edges' error also passes into the formation energies of charged states, and of those with a shallow or localised carrier."]}, "run_times": {"this_property": ["Our DFT code, r²SCAN single point (14 atoms, 32 k-points): 7 s on 4 vCPUs (AMD EPYC).", "Our DFT code, HSE06 single point with band energies (14 atoms, 18 k-points, bands at 3 k-points): 34 s on 16 vCPUs (AMD EPYC).", "Our DFT code, r²SCAN single point with band energies (14 atoms, 147 k-points, bands at 4 k-points): 7 s on 4 vCPUs (AMD EPYC).", "Our DFT code, r²SCAN DFPT Γ-point phonons, permittivity and Born charges with their ground state (14 atoms, 32 k-points, further k-points of its own for the field's response): 20 s on 16 vCPUs (AMD EPYC).", "pydefect, finite-size charge corrections, 7 runs: 2 to 3 s each on 4 vCPUs (AMD EPYC), summing to 20 s.", "Its runs, timed or not, include those on the perfect crystal, and any on an element, but not those behind its hull of competing phases."]}}